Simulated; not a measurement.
{"formula": "CaCu2Si2", "space_group": "I4/mmm", "property": "surface energy and work function", "of": {"face": "(1 0 1)", "terminations": ["Cu, with Si at 0.49 Å beneath it as cut", "Ca, with Cu at 0.93 Å beneath it as cut"]}, "method": {"name": "r²SCAN on a slab", "program": "dft", "known_error": "In our r²SCAN tests, work functions were 0.2 eV too low on average and up to 0.7 (37 faces of 16 crystals), and five elements' mean surface energies within 21% of measurement; compounds' are untested."}, "notes": ["The surface stress is rough: in our test on one face of a metal, it went from 0.8 to 1.9 N/m with the mesh and the thickness.", "The cut breaks 18.6 Ca–Cu (3.18 Å), 18.6 Ca–Si (3.09 Å), 9.3 Cu–Cu (2.85 Å) and 9.3 Cu–Si (2.39 Å) bonds per nm², for the two new faces together.", "The slab's two sides differ, so its energy and stress are their means, and any pair of numbers is in the order of the terminations.", "The slab is bare and stoichiometric. A learned potential (PET-OMat) chose its cut and starting positions, from which r²SCAN relaxed it, with its middle held. A reconstruction may have been missed, and no other thickness was tried."], "structure": {"cell": {"a": 4.035, "c": 9.855}, "sites": [["Ca", "2a", 0, 0, 0], ["Cu", "4d", 0, 0.5, 0.25], ["Si", "4e", 0, 0, 0.3798]], "relaxed_in": "r²SCAN", "starting_structure": "a measured one from the Crystallography Open Database", "slab": {"atoms": 20, "thickness_A": 14.9, "surface_cell": {"a": 4.04, "b": 5.69, "gamma": 110.8}}}, "values": {"mean_surface_energy_J_per_m2": 1.37, "work_function_eV": [4.93, 2.07], "mean_tensile_surface_stress_averaged_over_directions_N_per_m": 0.3, "outer_atoms_move_out_from_slab_middle_A": [{"Cu": -0.36}, {"Ca": -0.19}]}, "ground_state": {"method": "r²SCAN", "program": "dft", "energy_above_hull_meV_per_atom": 0, "magnetic_order": "none"}, "notes_on_the_results": {"notes": ["Another cut of this face gives 1.29 J/m²."]}, "run_times": {"this_property": ["The learned potential PET-OMat, first guess at the structure, which DFT may not use (5 atoms): 9 s on 4 vCPUs (AMD EPYC).", "The learned potential PET-OMat, screening and relaxations of candidate slabs, 4 runs (at most 112 atoms): from 21 s (1 face) to 2.5 min (13 faces) on 16 vCPUs, summing to 4.1 min.", "r²SCAN relaxation in a fixed cell, 5 runs (cell with vacuum): from 18 s (15 atoms, 81 k-points, 4 steps) to 72 s (40 atoms, 35 k-points, 5 steps) on 16 vCPUs (AMD EPYC), summing to 3.6 min.", "r²SCAN single point, 6 runs: from 19 s (10 atoms, 1,372 k-points) to 71 s (40 atoms, 70 k-points, cell with vacuum) on 16 vCPUs (AMD EPYC), summing to 4.4 min.", "r²SCAN single point, 4 runs: from 19 s (5 atoms, 14×14×14 k-mesh) to 65 s (5 atoms, 2,548 k-points) on 4 vCPUs (AMD EPYC), summing to 2.7 min.", "Together these used 3.4 vCPU-hours.", "These runs were for 5 cuts of its faces together."]}}